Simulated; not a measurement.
{"material": "amorphous In₈₅Zn₁₅ oxide", "nominal_atomic_percent": {"In": 35.05, "O": 58.76, "Zn": 6.19}, "how_its_cells_were_made": "The learned potential PET-MAD-S 1.6 cooled 6 melts of about 97 atoms (starting temperature 3100 to 3600 K) at 68 to 220 K/ps, with its pressure corrected to DFT's, to 45% of their starting temperature, and then to 300 K in a few ps. VASP, in r²SCAN+rVV10 without spin, then relaxed each glass's atoms and volume at 0 K. Springs kept the hot anions from pairing. So fast a quench leaves more disorder than a real glass has, and the composition may really crystallise or unmix.", "cell": "Number 2 of 6. One cell's values scatter about the glass's.", "atoms_in_the_cell": {"In": 34, "O": 57, "Zn": 6}, "structure": {"method": "A learned potential's quench, last relaxed in r²SCAN+rVV10 by our DFT code.", "cubic_cell_side_angstrom": 10.883, "positions_angstrom": {"In": [[10.18, 10.87, 9.04], [1.05, 10.6, 6.32], [5.3, 2.42, 10.85], [2.8, 2.67, 5.4], [4.48, 10.36, 6.45], [1.51, 6.8, 6.47], [2.92, 0.15, 10.15], [6.02, 5.68, 10.46], [10.6, 5.72, 1.35], [2.14, 5.46, 3.59], [6.09, 1.52, 4.38], [5.26, 4.84, 2.9], [10.81, 8.69, 3.74], [1.82, 2.57, 8.32], [8.32, 3.46, 2.23], [4.41, 5.43, 6.05], [2.79, 7.92, 1.24], [0.41, 2.49, 0.76], [1.22, 7.7, 9.42], [7.88, 7.1, 2.18], [9.28, 8.73, 7.04], [4.6, 7.89, 3.86], [5.13, 2.8, 7.84], [9.49, 2.03, 6.44], [8.83, 0.1, 1.59], [10.07, 5.15, 4.68], [5.71, 10.3, 1.86], [4.41, 7.91, 8.96], [2.42, 10.66, 3.21], [8.4, 2.82, 9.94], [6.46, 10.67, 9.49], [8.35, 8.2, 9.93], [2.79, 4.82, 0.13], [9.63, 5.15, 8.23]], "O": [[6.67, 5.44, 1.5], [4.55, 0.98, 3.02], [9.72, 1.12, 10.64], [2.8, 8.98, 10.32], [4.96, 4.09, 9.64], [0.25, 8.44, 5.95], [1.45, 3.53, 10.08], [3.67, 6.4, 2.45], [1.99, 1.89, 3.66], [2.61, 7.87, 7.86], [9.82, 2.96, 8.29], [7.24, 2.37, 0.81], [9.69, 3.94, 0.53], [8.73, 5.06, 6.27], [9.79, 3.05, 4.63], [7.45, 9.97, 0.39], [0.33, 10.72, 4.28], [1.37, 9.08, 2.3], [5.82, 6.24, 4.53], [3.68, 1.78, 9.06], [3.12, 6.88, 5.11], [1.33, 6.57, 0.3], [6.3, 7.7, 9.99], [0.3, 6.61, 3.36], [3.78, 4.17, 4.29], [3.95, 6.48, 10.53], [4.2, 3.65, 1.35], [0.55, 6.05, 8.21], [4.83, 9.93, 8.4], [8.3, 8.22, 5.31], [10.4, 8.81, 9.19], [7.47, 1.87, 5.95], [1.36, 4.31, 1.89], [4.62, 1.56, 6.04], [6.65, 1.83, 9.06], [6.05, 4.3, 6.75], [6.39, 8.38, 2.71], [8.53, 7.05, 8.09], [6.72, 3.43, 3.66], [9.84, 1.8, 2.25], [2.8, 10.16, 5.33], [2.06, 1.11, 1.0], [9.13, 7.01, 0.54], [9.1, 9.09, 2.65], [8.14, 9.88, 8.57], [8.95, 5.36, 2.93], [1.12, 4.97, 5.42], [5.44, 6.89, 7.31], [1.1, 1.93, 6.44], [7.26, 0.26, 3.13], [9.94, 0.0, 6.93], [5.67, 9.26, 5.19], [3.26, 3.85, 7.12], [1.35, 0.34, 8.64], [4.94, 0.33, 0.12], [3.94, 9.3, 2.43], [7.77, 4.79, 9.31]], "Zn": [[6.59, 7.59, 5.89], [3.22, 2.27, 2.21], [7.02, 5.75, 7.72], [0.04, 1.71, 3.86], [7.58, 9.46, 4.05], [7.43, 3.83, 5.47]]}}, "density": {"method": "The volume that VASP's r²SCAN+rVV10 gave after the learned potential's quench.", "known_error": "It was 4% from the measured density (root mean square) in 45 oxide glasses and dense films.", "g_per_cm3": 6.71}, "thermal_conductivity": {"method": "Calculated by the harmonic theory of Allen and Feldman, in r²SCAN+rVV10 without spin, by our plane-wave PAW DFT code. That relaxed the cell's atoms again at its volume, to 0.003 eV/Å, and found its force constants by perturbation theory, at 500 eV and Γ. They were interpolated to 4×4×4 wavevectors, with the long-ranged forces of the Born charges. A mode's diffusivity sums its couplings to the others by the heat flux, and we gave that sum's delta function a Gaussian's standard deviation of 1 meV, which is four spacings of the lower half of the modes. The modes have Bose–Einstein statistics, and the structure is frozen at every temperature. Anharmonicity, the long free paths of sound waves, any electrons' heat and a film's interfaces are left out.", "known_error": "It usually reads low, and it failed its check on films. For about 55 bulk oxide glasses at room temperature, it gave a median 0.8 of the measured value, and 0.65 to 1.1 for eight in ten. About a quarter of those were measured as diffusivities, which we multiplied by our own heat capacities. For 19 oxide and nitride films the median was 0.8 too, but that range was 0.5 to 1.6, and it predicted the changes between one laboratory's films no better than assuming none. In–Zn and In–Ga–Zn oxides read 0.45 to 0.75, and no oxide of Hf or Zr could be checked. Other temperatures are nearly unchecked, and the cold values can be much lower still, as Si₃N₄'s was at 100 K.", "at_300_k_w_per_m_k": 0.782, "along_x_y_and_z_at_300_k_w_per_m_k": [0.8, 0.767, 0.78], "by_temperature_w_per_m_k": {"100 K": 0.439, "150 K": 0.578, "200 K": 0.674, "250 K": 0.738, "300 K": 0.782, "400 K": 0.835, "500 K": 0.863, "600 K": 0.879}}, "dielectric_response": {"method": "Perturbation theory in r²SCAN+rVV10 by our DFT code, on a shifted 2×2×2 mesh, with the ions' part from the harmonic modes at Γ. One soft mode can dominate that part in a cell.", "known_error": "These weren't themselves checked against measurements. In 356 oxide cells both constants were a median 2% above those of a method in VASP, whose static constant erred by about 25% against measured oxides. That one was 1.6 to 1.8 times too high for five of nine films with much La or Zr, and only 0.4 to 0.6 of the four highest measured constants, those of Nb₂O₅, SrTa₂O₆, LaLuO₃ and a bismuth borate.", "electronic_dielectric_constant": 4.54, "static_dielectric_constant": 15.0, "mean_born_charges_e": {"In": 3.24, "O": -2.15, "Zn": 2.08}}, "notes_on_the_results": {"remarks": ["2 of the 6 melts showed Bragg peaks at first, and ended amorphous only when cooled again, faster."]}, "run_times": ["r²SCAN+rVV10 relaxation, perturbation theory with a field and Allen–Feldman sums in our DFT code (97 atoms): 500 s on 16 vCPUs (AMD EPYC)."]}